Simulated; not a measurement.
{"formula": "Al2SiTe", "space_group": "I-42d", "property": "effective masses", "method": {"name": "r²SCAN+rVV10 without spin–orbit coupling or phonons, as the bare bands' conductivity masses, averaged over each edge's carriers at 300 K", "program": "The DFT code and BoltzTraP2 26.3.1", "known_error": "In our tests against HSE06 with spin–orbit coupling, r²SCAN's mean masses were 8% off for the electrons of 12 semiconductors and 13% off for the holes of nine, which were mostly too light."}, "notes": ["A carrier's mass is the harmonic mean over directions.", "The distance to the next band is the least at one k-point, among the states within 0.1 eV of the edge.", "Spin–orbit coupling on its heavy atoms can change the masses markedly.", "Spin–orbit coupling splits a degenerate valence top, and can make the holes' density-of-states mass lighter.", "Coordinates of k are in the reciprocal axes of the conventional cell.", "The remaining notes are on the crystal's structure and ground state.", "The gap in r²SCAN+rVV10 is typically 20 to 30% too narrow, by our tests.", "With spin–orbit coupling a gap in r²SCAN+rVV10 is usually too narrow, so it needn't be nearer the real one than the gap without."], "caution": "Some of these results are doubtful; see the notes after them.", "structure": {"cell": {"a": 5.94, "c": 11.881}, "sites": [["Al", "8d", 0.2047, 0.25, 0.125], ["Si", "4a", 0, 0, 0], ["Te", "4b", 0, 0, 0.5]], "relaxed_in": "r²SCAN+rVV10", "starting_structure": "a calculated one from the Alexandria database"}, "values": {"electron_mass_mₑ": 0.4, "electron_masses_by_direction_mₑ": {"in the ab plane": 0.34, "along c": 0.66}, "electron_density_of_states_mass_mₑ": 0.9, "effective_density_of_conduction_states_at_300_K_per_cm3": 2.1e+19, "conduction_bottom_at": "Γ", "distance_to_the_next_conduction_band_eV": 0.0, "hole_mass_mₑ": 0.42, "hole_masses_by_direction_mₑ": {"in the ab plane": 0.38, "along c": 0.55}, "hole_density_of_states_mass_mₑ": 1.4, "effective_density_of_valence_states_at_300_K_per_cm3": 4.1e+19, "valence_top_at": "Γ", "distance_to_the_next_valence_band_eV": 0.0}, "ground_state": {"method": "r²SCAN+rVV10", "program": "dft", "energy_above_hull_meV_per_atom": 42, "magnetic_order": "none"}, "notes_on_the_results": {"notes": ["Two bands meet at the valence top.", "With spin–orbit coupling the conduction bottom is at a point near k = (0, 0, 0.95), so the electrons' masses may differ from these."]}, "run_times": {"this_property": ["r²SCAN+rVV10 single point with band energies, 2 runs (8 atoms, 75 k-points): 13 s (bands at 30 k-points) and 14 s (bands at 1 k-point) on 4 vCPUs (AMD EPYC).", "r²SCAN+rVV10 single point with band energies, 5 runs (8 atoms, 75 k-points): from 11 s (bands at 250 k-points) to 30 s (bands at 320 k-points) on 16 vCPUs, summing to 97 s.", "BoltzTraP2, band interpolation and Boltzmann transport (8 atoms, 5 bands, 653 irreducible k-points): 24 s on 4 vCPUs (AMD EPYC).", "Together these used 29 vCPU-minutes."]}}